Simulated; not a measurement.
{"material": "amorphous Si₀.₉La₀.₁O₁.₄₂N₀.₃₅ on 4H-SiC", "family": "amorphous insulators on GaN and silicon carbide", "design": {"channel": "4H-SiC", "host": "Si", "guest": "La", "share": 0.1, "nitrogen": 0.2}, "what": "one periodic stack of amorphous Si₀.₉La₀.₁O₁.₄₂N₀.₃₅ and 4H-SiC(0001), with two interfaces", "formula": "La4C120H24N16O64Si155", "method": "Quenched from the melt with the learned potential PET-MAD, and partly relaxed in r²SCAN with the channel's inner planes held. The barriers use this stack's line-up, HSE06 edges for the channel, and dielectric-dependent PBE0 edges for the vibrating glass. The channel is two mirrored halves, whose backs are capped with hydrogen and face each other across a gap.", "check_against_measurements": {"summary": "Barriers for holes were compared with 18 photoemission values from three groups, mostly of simple oxides on GaN. A change of insulator within one group's values was 0.63 eV off, against 1.03 eV for predicting no change, but among the metal oxides alone it was hardly better than predicting no change. Barriers for electrons failed the same check (1.6 eV off, no better than no change), and oxynitrides, the interface's own dipole and the other properties are unchecked.", "properties": {"barrier for holes": {"bar": "missed, with an error in a change of 0.63 eV, where 0.5 was allowed and predicting no change gives 1.03", "least_change_taken_as_resolved": "0.65 eV"}}, "failed": {"barrier for electrons": "an error in a change of 1.63 eV, against a bar of 0.50 and 1.60 for predicting no change"}}, "known_limit": "Against 12 measured cases on GaN and SiC, ten of this method's conduction edges were within about 0.8 eV, as often high as low. MgO's was about 3 eV too low, and that of an oxide of Al and Ti 1.5 eV too high. So a change in the barrier for electrons between insulators was no better than predicting none.", "caveats": ["By our own rule, a cell is partly crystallised if its cations' strongest Bragg peak is over half a perfect crystal's. Glassy ones have 0.15 to 0.4 of it, and some lie between.", "The hybrid's gaps of these glasses can miss those of real films by about 2 eV either way. Silica's is 9.9 eV against a measured 8.9 (Afanas'ev and Stesmans, 2000), and MgO's barriers on GaN are 2.3 eV for holes and 0.1 for electrons, against a measured 1.2 and 2.8 (Supardan and colleagues, 2019)."], "against_photoemission": "This very pair wasn't compared. In the check's SiO₂ on 4H-SiC, the insulator's conduction edge over the channel's valence edge is 0.13 eV above one group's measured value, and the barrier for holes is 0.88 eV above one group's measured value. Nitrogen moves the valence edge, and this design may miss by another amount.", "quench_ps": 13.8, "partly_crystallised": false, "strongest_bragg_peak_of_the_cations": 0.199, "barriers_ev": {"electrons": 2.621, "holes": 1.219}, "r2scan_gap_at_one_k_point_ev": 0.111, "largest_force_left_ev_angstrom": 0.138, "structure_from_learned_potential": {"lattice_angstrom": [[9.228, 5.328, 0.0], [-9.228, 5.328, 0.0], [0.0, 0.0, 45.007]], "sites_fractional": [["Si", 0.9973, 0.5006, 0.6063], ["Si", 0.1648, 0.8343, 0.6079], ["Si", 0.9947, 0.9995, 0.6116], ["Si", 0.1601, 0.3337, 0.6083], ["Si", 0.3277, 0.6675, 0.6097], ["Si", 0.3295, 0.172, 0.6087], ["Si", 0.4923, 0.4949, 0.6093], ["Si", 0.6628, 0.8341, 0.6018], ["Si", 0.498, 0.0077, 0.6109], ["Si", 0.6654, 0.3409, 0.6099], ["Si", 0.833, 0.6662, 0.6098], ["Si", 0.8309, 0.1725, 0.6079], ["C", 0.1651, 0.6679, 0.5941], ["C", 0.3312, 0.0029, 0.5951], ["C", 0.1584, 0.165, 0.5955], ["C", 0.3296, 0.5021, 0.5959], ["C", 0.4962, 0.8361, 0.596], ["C", 0.4981, 0.3348, 0.5939], ["C", 0.6638, 0.6663, 0.5962], ["C", 0.8304, 0.002, 0.5959], ["C", 0.6633, 0.1703, 0.5961], ["C", 0.8316, 0.5027, 0.5943], ["C", 0.9968, 0.8351, 0.5963], ["C", 0.9965, 0.3338, 0.5927], ["Si", 0.1665, 0.6666, 0.5525], ["Si", 0.3335, 0.0011, 0.5532], ["Si", 0.165, 0.1659, 0.5533], ["Si", 0.3322, 0.5, 0.5533], ["Si", 0.4987, 0.8339, 0.5526], ["Si", 0.4997, 0.3332, 0.5528], ["Si", 0.6662, 0.6657, 0.5527], ["Si", 0.834, 0.0011, 0.5525], ["Si", 0.6654, 0.1678, 0.5534], ["Si", 0.8328, 0.5002, 0.5527], ["Si", 0.9999, 0.834, 0.5535], ["Si", 0.9995, 0.3334, 0.5519], ["C", 0.1667, 0.5, 0.5391], ["C", 0.3333, 0.8333, 0.5391], ["C", 0.1667, 1.0, 0.5391], ["C", 0.3333, 0.3333, 0.5391], ["C", 0.5, 0.6667, 0.5391], ["C", 0.5, 0.1667, 0.5391], ["C", 0.6667, 0.5, 0.5391], ["C", 0.8333, 0.8333, 0.5391], ["C", 0.6667, 1.0, 0.5391], ["C", 0.8333, 0.3333, 0.5391], ["C", 0.0, 0.6667, 0.5391], ["C", 0.0, 0.1667, 0.5391], ["Si", 0.1667, 0.5, 0.497], ["Si", 0.3333, 0.8333, 0.497], ["Si", 0.1667, 1.0, 0.497], ["Si", 0.3333, 0.3333, 0.497], ["Si", 0.5, 0.6667, 0.497], ["Si", 0.5, 0.1667, 0.497], ["Si", 0.6667, 0.5, 0.497], ["Si", 0.8333, 0.8333, 0.497], ["Si", 0.6667, 1.0, 0.497], ["Si", 0.8333, 0.3333, 0.497], ["Si", 0.0, 0.6667, 0.497], ["Si", 0.0, 0.1667, 0.497], ["C", 0.1667, 0.6667, 0.483], ["C", 0.3333, 0.0, 0.483], ["C", 0.1667, 0.1667, 0.483], ["C", 0.3333, 0.5, 0.483], ["C", 0.5, 0.8333, 0.483], ["C", 0.5, 0.3333, 0.483], ["C", 0.6667, 0.6667, 0.483], ["C", 0.8333, 0.0, 0.483], ["C", 0.6667, 0.1667, 0.483], ["C", 0.8333, 0.5, 0.483], ["C", 0.0, 0.8333, 0.483], ["C", 0.0, 0.3333, 0.483], ["Si", 0.1667, 0.6667, 0.441], ["Si", 0.3333, 0.0, 0.441], ["Si", 0.1667, 0.1667, 0.441], ["Si", 0.3333, 0.5, 0.441], ["Si", 0.5, 0.8333, 0.441], ["Si", 0.5, 0.3333, 0.441], ["Si", 0.6667, 0.6667, 0.441], ["Si", 0.8333, 0.0, 0.441], ["Si", 0.6667, 0.1667, 0.441], ["Si", 0.8333, 0.5, 0.441], ["Si", 0.0, 0.8333, 0.441], ["Si", 0.0, 0.3333, 0.441], ["C", 1.0, 0.5, 0.4272], ["C", 0.1667, 0.8333, 0.4272], ["C", 0.0, 0.0, 0.4272], ["C", 0.1667, 0.3333, 0.4272], ["C", 0.3333, 0.6667, 0.4272], ["C", 0.3333, 0.1667, 0.4272], ["C", 0.5, 0.5, 0.4272], ["C", 0.6667, 0.8333, 0.4272], ["C", 0.5, 1.0, 0.4272], ["C", 0.6667, 0.3333, 0.4272], ["C", 0.8333, 0.6667, 0.4272], ["C", 0.8333, 0.1667, 0.4272], ["Si", 1.0, 0.5, 0.3851], ["Si", 0.1667, 0.8333, 0.3851], ["Si", 0.0, 0.0, 0.3851], ["Si", 0.1667, 0.3333, 0.3851], ["Si", 0.3333, 0.6667, 0.3851], ["Si", 0.3333, 0.1667, 0.3851], ["Si", 0.5, 0.5, 0.3851], ["Si", 0.6667, 0.8333, 0.3851], ["Si", 0.5, 1.0, 0.3851], ["Si", 0.6667, 0.3333, 0.3851], ["Si", 0.8333, 0.6667, 0.3851], ["Si", 0.8333, 0.1667, 0.3851], ["C", 0.1667, 0.6667, 0.3711], ["C", 0.3333, 0.0, 0.3711], ["C", 0.1667, 0.1667, 0.3711], ["C", 0.3333, 0.5, 0.3711], ["C", 0.5, 0.8333, 0.3711], ["C", 0.5, 0.3333, 0.3711], ["C", 0.6667, 0.6667, 0.3711], ["C", 0.8333, 0.0, 0.3711], ["C", 0.6667, 0.1667, 0.3711], ["C", 0.8333, 0.5, 0.3711], ["C", 0.0, 0.8333, 0.3711], ["C", 0.0, 0.3333, 0.3711], ["H", 0.1667, 0.6667, 0.3473], ["H", 0.3333, 0.0, 0.3473], ["H", 0.1667, 0.1667, 0.3473], ["H", 0.3333, 0.5, 0.3473], ["H", 0.5, 0.8333, 0.3473], ["H", 0.5, 0.3333, 0.3473], ["H", 0.6667, 0.6667, 0.3473], ["H", 0.8333, 0.0, 0.3473], ["H", 0.6667, 0.1667, 0.3473], ["H", 0.8333, 0.5, 0.3473], ["H", 0.0, 0.8333, 0.3473], ["H", 0.0, 0.3333, 0.3473], ["Si", 0.0038, 0.512, 0.0012], ["Si", 0.1773, 0.8374, 0.9987], ["Si", 0.0049, 0.0097, 0.998], ["Si", 0.1681, 0.3334, 0.9998], ["Si", 0.3264, 0.6638, 0.0004], ["Si", 0.3434, 0.1717, 0.0007], ["Si", 0.5038, 0.5046, 0.9997], ["Si", 0.6618, 0.8335, 0.9975], ["Si", 0.5189, 0.0125, 0.9968], ["Si", 0.6762, 0.3404, 0.9995], ["Si", 0.8358, 0.6645, 0.9979], ["Si", 0.8373, 0.1725, 0.0012], ["C", 0.1693, 0.6724, 0.0161], ["C", 0.343, 0.0044, 0.013], ["C", 0.1735, 0.1706, 0.0146], ["C", 0.3345, 0.5008, 0.0137], ["C", 0.4982, 0.8343, 0.0127], ["C", 0.507, 0.34, 0.014], ["C", 0.6708, 0.672, 0.0127], ["C", 0.8322, 0.0002, 0.0132], ["C", 0.6728, 0.1741, 0.0152], ["C", 0.8361, 0.5048, 0.0158], ["C", 0.0053, 0.8379, 0.011], ["C", 0.0054, 0.3407, 0.0141], ["Si", 0.167, 0.668, 0.0566], ["Si", 0.3356, 0.0003, 0.0551], ["Si", 0.1674, 0.1667, 0.0558], ["Si", 0.3333, 0.4997, 0.0556], ["Si", 0.4997, 0.8341, 0.0549], ["Si", 0.5016, 0.3347, 0.0557], ["Si", 0.6678, 0.668, 0.055], ["Si", 0.8328, 0.9992, 0.0552], ["Si", 0.6671, 0.1677, 0.056], ["Si", 0.8334, 0.5006, 0.0562], ["Si", 0.0009, 0.8343, 0.0544], ["Si", 0.0009, 0.3349, 0.0558], ["C", 0.1667, 0.5, 0.0698], ["C", 0.3333, 0.8333, 0.0698], ["C", 0.1667, 1.0, 0.0698], ["C", 0.3333, 0.3333, 0.0698], ["C", 0.5, 0.6667, 0.0698], ["C", 0.5, 0.1667, 0.0698], ["C", 0.6667, 0.5, 0.0698], ["C", 0.8333, 0.8333, 0.0698], ["C", 0.6667, 1.0, 0.0698], ["C", 0.8333, 0.3333, 0.0698], ["C", 0.0, 0.6667, 0.0698], ["C", 0.0, 0.1667, 0.0698], ["Si", 0.1667, 0.5, 0.1119], ["Si", 0.3333, 0.8333, 0.1119], ["Si", 0.1667, 1.0, 0.1119], ["Si", 0.3333, 0.3333, 0.1119], ["Si", 0.5, 0.6667, 0.1119], ["Si", 0.5, 0.1667, 0.1119], ["Si", 0.6667, 0.5, 0.1119], ["Si", 0.8333, 0.8333, 0.1119], ["Si", 0.6667, 1.0, 0.1119], ["Si", 0.8333, 0.3333, 0.1119], ["Si", 0.0, 0.6667, 0.1119], ["Si", 0.0, 0.1667, 0.1119], ["C", 0.1667, 0.6667, 0.1259], ["C", 0.3333, 0.0, 0.1259], ["C", 0.1667, 0.1667, 0.1259], ["C", 0.3333, 0.5, 0.1259], ["C", 0.5, 0.8333, 0.1259], ["C", 0.5, 0.3333, 0.1259], ["C", 0.6667, 0.6667, 0.1259], ["C", 0.8333, 0.0, 0.1259], ["C", 0.6667, 0.1667, 0.1259], ["C", 0.8333, 0.5, 0.1259], ["C", 0.0, 0.8333, 0.1259], ["C", 0.0, 0.3333, 0.1259], ["Si", 0.1667, 0.6667, 0.1678], ["Si", 0.3333, 0.0, 0.1678], ["Si", 0.1667, 0.1667, 0.1678], ["Si", 0.3333, 0.5, 0.1678], ["Si", 0.5, 0.8333, 0.1678], ["Si", 0.5, 0.3333, 0.1678], ["Si", 0.6667, 0.6667, 0.1678], ["Si", 0.8333, 0.0, 0.1678], ["Si", 0.6667, 0.1667, 0.1678], ["Si", 0.8333, 0.5, 0.1678], ["Si", 0.0, 0.8333, 0.1678], ["Si", 0.0, 0.3333, 0.1678], ["C", 1.0, 0.5, 0.1817], ["C", 0.1667, 0.8333, 0.1817], ["C", 0.0, 0.0, 0.1817], ["C", 0.1667, 0.3333, 0.1817], ["C", 0.3333, 0.6667, 0.1817], ["C", 0.3333, 0.1667, 0.1817], ["C", 0.5, 0.5, 0.1817], ["C", 0.6667, 0.8333, 0.1817], ["C", 0.5, 1.0, 0.1817], ["C", 0.6667, 0.3333, 0.1817], ["C", 0.8333, 0.6667, 0.1817], ["C", 0.8333, 0.1667, 0.1817], ["Si", 1.0, 0.5, 0.2238], ["Si", 0.1667, 0.8333, 0.2238], ["Si", 0.0, 0.0, 0.2238], ["Si", 0.1667, 0.3333, 0.2238], ["Si", 0.3333, 0.6667, 0.2238], ["Si", 0.3333, 0.1667, 0.2238], ["Si", 0.5, 0.5, 0.2238], ["Si", 0.6667, 0.8333, 0.2238], ["Si", 0.5, 1.0, 0.2238], ["Si", 0.6667, 0.3333, 0.2238], ["Si", 0.8333, 0.6667, 0.2238], ["Si", 0.8333, 0.1667, 0.2238], ["C", 0.1667, 0.6667, 0.2378], ["C", 0.3333, 0.0, 0.2378], ["C", 0.1667, 0.1667, 0.2378], ["C", 0.3333, 0.5, 0.2378], ["C", 0.5, 0.8333, 0.2378], ["C", 0.5, 0.3333, 0.2378], ["C", 0.6667, 0.6667, 0.2378], ["C", 0.8333, 0.0, 0.2378], ["C", 0.6667, 0.1667, 0.2378], ["C", 0.8333, 0.5, 0.2378], ["C", 0.0, 0.8333, 0.2378], ["C", 0.0, 0.3333, 0.2378], ["H", 0.1667, 0.6667, 0.2616], ["H", 0.3333, 0.0, 0.2616], ["H", 0.1667, 0.1667, 0.2616], ["H", 0.3333, 0.5, 0.2616], ["H", 0.5, 0.8333, 0.2616], ["H", 0.5, 0.3333, 0.2616], ["H", 0.6667, 0.6667, 0.2616], ["H", 0.8333, 0.0, 0.2616], ["H", 0.6667, 0.1667, 0.2616], ["H", 0.8333, 0.5, 0.2616], ["H", 0.0, 0.8333, 0.2616], ["H", 0.0, 0.3333, 0.2616], ["Si", 0.7742, 0.5254, 0.7839], ["O", 0.4616, 0.5896, 0.7742], ["Si", 0.9715, 0.2402, 0.7174], ["Si", 0.893, 0.35, 0.7668], ["O", 0.6926, 0.0944, 0.8056], ["O", 0.258, 0.2775, 0.6929], ["Si", 0.7633, 0.5213, 0.6697], ["Si", 0.6723, 0.0595, 0.8857], ["Si", 0.2082, 0.0821, 0.7664], ["O", 0.976, 0.1021, 0.8194], ["O", 0.1467, 0.6831, 0.9118], ["O", 0.8072, 0.0863, 0.8644], ["O", 0.6295, 0.0794, 0.7023], ["N", 0.5777, 0.9168, 0.7552], ["O", 0.1229, 0.3276, 0.7356], ["N", 0.1631, 0.1027, 0.926], ["Si", 0.4011, 0.0723, 0.8754], ["O", 0.0847, 0.7412, 0.7236], ["O", 0.2552, 0.9863, 0.746], ["O", 0.6914, 0.1733, 0.9106], ["O", 0.1753, 0.8243, 0.6441], ["O", 0.8494, 0.1932, 0.6439], ["O", 0.1347, 0.3391, 0.6441], ["O", 0.0388, 0.6878, 0.858], ["O", 0.6415, 0.5308, 0.8002], ["O", 0.3759, 0.3505, 0.8121], ["O", 0.7889, 0.6658, 0.8626], ["N", 0.9954, 0.495, 0.7454], ["Si", 0.7482, 0.2265, 0.9445], ["O", 0.8784, 0.5439, 0.6946], ["O", 0.973, 0.9912, 0.6477], ["Si", 0.6729, 0.0602, 0.7353], ["O", 0.4021, 0.8232, 0.928], ["Si", 0.9316, 0.9607, 0.7997], ["O", 0.5226, 0.199, 0.8113], ["Si", 0.055, 0.135, 0.9512], ["Si", 0.5675, 0.9032, 0.9394], ["O", 0.2411, 0.6204, 0.8029], ["Si", 0.5054, 0.3466, 0.6638], ["O", 0.2947, 0.2432, 0.7511], ["Si", 0.1944, 0.7389, 0.8772], ["O", 0.8368, 0.5517, 0.9115], ["O", 0.8943, 0.3747, 0.9301], ["La", 0.6419, 0.6721, 0.7303], ["N", 0.5805, 0.0428, 0.961], ["La", 0.2508, 0.609, 0.7538], ["O", 0.2021, 0.8336, 0.9629], ["O", 0.0808, 0.2992, 0.8607], ["O", 0.8522, 0.1801, 0.9655], ["La", 0.0122, 0.455, 0.8365], ["N", 0.8361, 0.1993, 0.7427], ["O", 0.0215, 0.0319, 0.8713], ["Si", 0.969, 0.1309, 0.8544], ["La", 0.3249, 0.4052, 0.8721], ["Si", 0.6306, 0.9336, 0.7921], ["N", 0.4493, 0.1924, 0.6917], ["Si", 0.1976, 0.9017, 0.7144], ["O", 0.6156, 0.4856, 0.6888], ["Si", 0.3453, 0.1782, 0.9299], ["O", 0.3643, 0.1783, 0.9653], ["O", 0.7737, 0.3206, 0.8415], ["N", 0.5504, 0.0663, 0.8612], ["O", 0.895, 0.594, 0.8112], ["O", 0.3625, 0.5339, 0.9135], ["Si", 0.3185, 0.8319, 0.6594], ["Si", 0.3801, 0.2031, 0.8218], ["Si", 0.9312, 0.5917, 0.7292], ["O", 0.2631, 0.9095, 0.8729], ["O", 0.9553, 0.8496, 0.8202], ["Si", 0.6392, 0.1742, 0.8303], ["O", 0.9497, 0.097, 0.7005], ["Si", 0.4871, 0.0591, 0.6846], ["O", 0.4111, 0.0972, 0.9113], ["O", 0.4963, 0.8364, 0.8139], ["O", 0.6338, 0.6212, 0.911], ["Si", 0.9911, 0.3407, 0.6565], ["O", 0.9913, 0.347, 0.7927], ["N", 0.3626, 0.1908, 0.8584], ["O", 0.0091, 0.5545, 0.9666], ["O", 0.436, 0.3458, 0.9179], ["O", 0.828, 0.6346, 0.9628], ["N", 0.6654, 0.3637, 0.6478], ["O", 0.8314, 0.6569, 0.6459], ["O", 0.9209, 0.8253, 0.9096], ["Si", 0.9179, 0.7058, 0.8389], ["O", 0.7531, 0.3642, 0.7779], ["Si", 0.4852, 0.5134, 0.9288], ["O", 0.9828, 0.3496, 0.6913], ["Si", 0.2784, 0.3437, 0.7259], ["O", 0.7599, 0.8891, 0.791], ["N", 0.2759, 0.6595, 0.8602], ["Si", 0.2754, 0.1446, 0.68], ["O", 0.4549, 0.594, 0.8323], ["O", 0.635, 0.8233, 0.9612], ["N", 0.1312, 0.9872, 0.6924], ["O", 0.2834, 0.635, 0.9655], ["O", 0.0303, 0.0072, 0.7691], ["Si", 0.794, 0.6658, 0.8995], ["Si", 0.2433, 0.7308, 0.9422], ["O", 0.488, 0.4801, 0.6448], ["Si", 0.008, 0.9973, 0.9062], ["N", 0.3347, 0.891, 0.6956], ["Si", 0.8565, 0.4983, 0.9448], ["N", 0.7047, 0.3469, 0.9623], ["O", 0.6416, 0.9216, 0.9065], ["O", 0.9928, 0.4835, 0.6426], ["O", 0.1525, 0.3028, 0.9638], ["N", 0.3381, 0.201, 0.6452], ["O", 0.3862, 0.5136, 0.7225], ["N", 0.8105, 0.6128, 0.7508], ["N", 0.479, 0.9885, 0.6488], ["O", 0.4996, 0.5124, 0.9642], ["Si", 0.4853, 0.5188, 0.803], ["O", 0.8215, 0.8196, 0.6964], ["Si", 0.9592, 0.9625, 0.6847], ["Si", 0.3665, 0.6885, 0.8285], ["O", 0.3256, 0.691, 0.6463], ["O", 0.2544, 0.0821, 0.8002], ["O", 0.9268, 0.069, 0.9254]]}, "structure_after_r2scan": {"lattice_angstrom": [[9.228, 5.328, 0.0], [-9.228, 5.328, 0.0], [0.0, 0.0, 45.007]], "sites_fractional": [["Si", 0.9969, 0.4969, 0.6067], ["Si", 0.1643, 0.8305, 0.6078], ["Si", 0.9941, 0.995, 0.6116], ["Si", 0.1599, 0.3301, 0.6084], ["Si", 0.3269, 0.6633, 0.6094], ["Si", 0.3292, 0.1677, 0.6087], ["Si", 0.491, 0.4904, 0.6095], ["Si", 0.6622, 0.8307, 0.6021], ["Si", 0.4974, 0.0034, 0.6109], ["Si", 0.665, 0.337, 0.6097], ["Si", 0.8325, 0.6623, 0.6098], ["Si", 0.8304, 0.1687, 0.6078], ["C", 0.1638, 0.6641, 0.594], ["C", 0.3306, 0.9994, 0.5949], ["C", 0.1583, 0.1617, 0.5956], ["C", 0.3292, 0.4986, 0.5958], ["C", 0.4956, 0.8326, 0.5957], ["C", 0.4975, 0.3313, 0.5937], ["C", 0.663, 0.6628, 0.5964], ["C", 0.8302, 0.9987, 0.5957], ["C", 0.6629, 0.1668, 0.5959], ["C", 0.8317, 0.4995, 0.5942], ["C", 0.9964, 0.8315, 0.5962], ["C", 0.9964, 0.3309, 0.5927], ["Si", 0.166, 0.6657, 0.5526], ["Si", 0.3334, 0.0007, 0.5533], ["Si", 0.1648, 0.1651, 0.5535], ["Si", 0.332, 0.4993, 0.5534], ["Si", 0.4987, 0.8333, 0.5526], ["Si", 0.4994, 0.3325, 0.5529], ["Si", 0.666, 0.6652, 0.5528], ["Si", 0.8338, 0.0005, 0.5526], ["Si", 0.6652, 0.1671, 0.5535], ["Si", 0.8331, 0.4998, 0.5528], ["Si", 0.9999, 0.8333, 0.5536], ["Si", 0.9994, 0.3331, 0.5521], ["C", 0.1667, 0.5, 0.5391], ["C", 0.3333, 0.8333, 0.5391], ["C", 0.1667, 1.0, 0.5391], ["C", 0.3333, 0.3333, 0.5391], ["C", 0.5, 0.6667, 0.5391], ["C", 0.5, 0.1667, 0.5391], ["C", 0.6667, 0.5, 0.5391], ["C", 0.8333, 0.8333, 0.5391], ["C", 0.6667, 1.0, 0.5391], ["C", 0.8333, 0.3333, 0.5391], ["C", 0.0, 0.6667, 0.5391], ["C", 0.0, 0.1667, 0.5391], ["Si", 0.1667, 0.5, 0.497], ["Si", 0.3333, 0.8333, 0.497], ["Si", 0.1667, 1.0, 0.497], ["Si", 0.3333, 0.3333, 0.497], ["Si", 0.5, 0.6667, 0.497], ["Si", 0.5, 0.1667, 0.497], ["Si", 0.6667, 0.5, 0.497], ["Si", 0.8333, 0.8333, 0.497], ["Si", 0.6667, 1.0, 0.497], ["Si", 0.8333, 0.3333, 0.497], ["Si", 0.0, 0.6667, 0.497], ["Si", 0.0, 0.1667, 0.497], ["C", 0.1667, 0.6667, 0.483], ["C", 0.3333, 0.0, 0.483], ["C", 0.1667, 0.1667, 0.483], ["C", 0.3333, 0.5, 0.483], ["C", 0.5, 0.8333, 0.483], ["C", 0.5, 0.3333, 0.483], ["C", 0.6667, 0.6667, 0.483], ["C", 0.8333, 0.0, 0.483], ["C", 0.6667, 0.1667, 0.483], ["C", 0.8333, 0.5, 0.483], ["C", 0.0, 0.8333, 0.483], ["C", 0.0, 0.3333, 0.483], ["Si", 0.1667, 0.6667, 0.441], ["Si", 0.3333, 0.0, 0.441], ["Si", 0.1667, 0.1667, 0.441], ["Si", 0.3333, 0.5, 0.441], ["Si", 0.5, 0.8333, 0.441], ["Si", 0.5, 0.3333, 0.441], ["Si", 0.6667, 0.6667, 0.441], ["Si", 0.8333, 0.0, 0.441], ["Si", 0.6667, 0.1667, 0.441], ["Si", 0.8333, 0.5, 0.441], ["Si", 0.0, 0.8333, 0.441], ["Si", 0.0, 0.3333, 0.441], ["C", 1.0, 0.5, 0.4272], ["C", 0.1667, 0.8333, 0.4272], ["C", 0.0, 0.0, 0.4272], ["C", 0.1667, 0.3333, 0.4272], ["C", 0.3333, 0.6667, 0.4272], ["C", 0.3333, 0.1667, 0.4272], ["C", 0.5, 0.5, 0.4272], ["C", 0.6667, 0.8333, 0.4272], ["C", 0.5, 1.0, 0.4272], ["C", 0.6667, 0.3333, 0.4272], ["C", 0.8333, 0.6667, 0.4272], ["C", 0.8333, 0.1667, 0.4272], ["Si", 1.0, 0.5, 0.3851], ["Si", 0.1667, 0.8333, 0.3851], ["Si", 0.0, 0.0, 0.3851], ["Si", 0.1667, 0.3333, 0.3851], ["Si", 0.3333, 0.6667, 0.3851], ["Si", 0.3333, 0.1667, 0.3851], ["Si", 0.5, 0.5, 0.3851], ["Si", 0.6667, 0.8333, 0.3851], ["Si", 0.5, 1.0, 0.3851], ["Si", 0.6667, 0.3333, 0.3851], ["Si", 0.8333, 0.6667, 0.3851], ["Si", 0.8333, 0.1667, 0.3851], ["C", 0.1667, 0.6667, 0.3711], ["C", 0.3333, 0.0, 0.3711], ["C", 0.1667, 0.1667, 0.3711], ["C", 0.3333, 0.5, 0.3711], ["C", 0.5, 0.8333, 0.3711], ["C", 0.5, 0.3333, 0.3711], ["C", 0.6667, 0.6667, 0.3711], ["C", 0.8333, 0.0, 0.3711], ["C", 0.6667, 0.1667, 0.3711], ["C", 0.8333, 0.5, 0.3711], ["C", 0.0, 0.8333, 0.3711], ["C", 0.0, 0.3333, 0.3711], ["H", 0.1667, 0.6667, 0.3473], ["H", 0.3333, 0.0, 0.3473], ["H", 0.1667, 0.1667, 0.3473], ["H", 0.3333, 0.5, 0.3473], ["H", 0.5, 0.8333, 0.3473], ["H", 0.5, 0.3333, 0.3473], ["H", 0.6667, 0.6667, 0.3473], ["H", 0.8333, 0.0, 0.3473], ["H", 0.6667, 0.1667, 0.3473], ["H", 0.8333, 0.5, 0.3473], ["H", 0.0, 0.8333, 0.3473], ["H", 0.0, 0.3333, 0.3473], ["Si", 0.003, 0.5057, 0.002], ["Si", 0.1758, 0.8328, 0.999], ["Si", 0.0057, 0.0055, 0.9988], ["Si", 0.168, 0.3292, 0.9999], ["Si", 0.3259, 0.6591, 0.0007], ["Si", 0.3432, 0.1695, 0.001], ["Si", 0.5038, 0.5015, 0.0002], ["Si", 0.6631, 0.8306, 0.9985], ["Si", 0.5155, 0.0081, 0.998], ["Si", 0.6739, 0.3373, 0.0003], ["Si", 0.8362, 0.6625, 0.9988], ["Si", 0.8372, 0.1685, 0.0022], ["C", 0.1684, 0.6682, 0.0159], ["C", 0.3412, 0.0012, 0.013], ["C", 0.1737, 0.1674, 0.0148], ["C", 0.3346, 0.4973, 0.0135], ["C", 0.4979, 0.8314, 0.0126], ["C", 0.506, 0.3372, 0.0143], ["C", 0.671, 0.6691, 0.0128], ["C", 0.8329, 0.9976, 0.0134], ["C", 0.672, 0.1708, 0.0153], ["C", 0.8359, 0.5016, 0.0158], ["C", 0.0053, 0.8344, 0.0112], ["C", 0.0053, 0.3366, 0.0141], ["Si", 0.1667, 0.6673, 0.0566], ["Si", 0.3352, 0.9998, 0.0554], ["Si", 0.168, 0.1667, 0.0561], ["Si", 0.3331, 0.4989, 0.0557], ["Si", 0.4992, 0.8334, 0.0552], ["Si", 0.5014, 0.3344, 0.0559], ["Si", 0.6678, 0.6675, 0.0553], ["Si", 0.833, 0.9986, 0.0555], ["Si", 0.6667, 0.1671, 0.0564], ["Si", 0.8333, 0.5001, 0.0565], ["Si", 0.001, 0.8336, 0.0547], ["Si", 0.001, 0.3343, 0.056], ["C", 0.1667, 0.5, 0.0698], ["C", 0.3333, 0.8333, 0.0698], ["C", 0.1667, 1.0, 0.0698], ["C", 0.3333, 0.3333, 0.0698], ["C", 0.5, 0.6667, 0.0698], ["C", 0.5, 0.1667, 0.0698], ["C", 0.6667, 0.5, 0.0698], ["C", 0.8333, 0.8333, 0.0698], ["C", 0.6667, 1.0, 0.0698], ["C", 0.8333, 0.3333, 0.0698], ["C", 0.0, 0.6667, 0.0698], ["C", 0.0, 0.1667, 0.0698], ["Si", 0.1667, 0.5, 0.1119], ["Si", 0.3333, 0.8333, 0.1119], ["Si", 0.1667, 1.0, 0.1119], ["Si", 0.3333, 0.3333, 0.1119], ["Si", 0.5, 0.6667, 0.1119], ["Si", 0.5, 0.1667, 0.1119], ["Si", 0.6667, 0.5, 0.1119], ["Si", 0.8333, 0.8333, 0.1119], ["Si", 0.6667, 1.0, 0.1119], ["Si", 0.8333, 0.3333, 0.1119], ["Si", 0.0, 0.6667, 0.1119], ["Si", 0.0, 0.1667, 0.1119], ["C", 0.1667, 0.6667, 0.1259], ["C", 0.3333, 0.0, 0.1259], ["C", 0.1667, 0.1667, 0.1259], ["C", 0.3333, 0.5, 0.1259], ["C", 0.5, 0.8333, 0.1259], ["C", 0.5, 0.3333, 0.1259], ["C", 0.6667, 0.6667, 0.1259], ["C", 0.8333, 0.0, 0.1259], ["C", 0.6667, 0.1667, 0.1259], ["C", 0.8333, 0.5, 0.1259], ["C", 0.0, 0.8333, 0.1259], ["C", 0.0, 0.3333, 0.1259], ["Si", 0.1667, 0.6667, 0.1678], ["Si", 0.3333, 0.0, 0.1678], ["Si", 0.1667, 0.1667, 0.1678], ["Si", 0.3333, 0.5, 0.1678], ["Si", 0.5, 0.8333, 0.1678], ["Si", 0.5, 0.3333, 0.1678], ["Si", 0.6667, 0.6667, 0.1678], ["Si", 0.8333, 0.0, 0.1678], ["Si", 0.6667, 0.1667, 0.1678], ["Si", 0.8333, 0.5, 0.1678], ["Si", 0.0, 0.8333, 0.1678], ["Si", 0.0, 0.3333, 0.1678], ["C", 1.0, 0.5, 0.1817], ["C", 0.1667, 0.8333, 0.1817], ["C", 0.0, 0.0, 0.1817], ["C", 0.1667, 0.3333, 0.1817], ["C", 0.3333, 0.6667, 0.1817], ["C", 0.3333, 0.1667, 0.1817], ["C", 0.5, 0.5, 0.1817], ["C", 0.6667, 0.8333, 0.1817], ["C", 0.5, 1.0, 0.1817], ["C", 0.6667, 0.3333, 0.1817], ["C", 0.8333, 0.6667, 0.1817], ["C", 0.8333, 0.1667, 0.1817], ["Si", 1.0, 0.5, 0.2238], ["Si", 0.1667, 0.8333, 0.2238], ["Si", 0.0, 0.0, 0.2238], ["Si", 0.1667, 0.3333, 0.2238], ["Si", 0.3333, 0.6667, 0.2238], ["Si", 0.3333, 0.1667, 0.2238], ["Si", 0.5, 0.5, 0.2238], ["Si", 0.6667, 0.8333, 0.2238], ["Si", 0.5, 1.0, 0.2238], ["Si", 0.6667, 0.3333, 0.2238], ["Si", 0.8333, 0.6667, 0.2238], ["Si", 0.8333, 0.1667, 0.2238], ["C", 0.1667, 0.6667, 0.2378], ["C", 0.3333, 0.0, 0.2378], ["C", 0.1667, 0.1667, 0.2378], ["C", 0.3333, 0.5, 0.2378], ["C", 0.5, 0.8333, 0.2378], ["C", 0.5, 0.3333, 0.2378], ["C", 0.6667, 0.6667, 0.2378], ["C", 0.8333, 0.0, 0.2378], ["C", 0.6667, 0.1667, 0.2378], ["C", 0.8333, 0.5, 0.2378], ["C", 0.0, 0.8333, 0.2378], ["C", 0.0, 0.3333, 0.2378], ["H", 0.1667, 0.6667, 0.2616], ["H", 0.3333, 0.0, 0.2616], ["H", 0.1667, 0.1667, 0.2616], ["H", 0.3333, 0.5, 0.2616], ["H", 0.5, 0.8333, 0.2616], ["H", 0.5, 0.3333, 0.2616], ["H", 0.6667, 0.6667, 0.2616], ["H", 0.8333, 0.0, 0.2616], ["H", 0.6667, 0.1667, 0.2616], ["H", 0.8333, 0.5, 0.2616], ["H", 0.0, 0.8333, 0.2616], ["H", 0.0, 0.3333, 0.2616], ["Si", 0.7761, 0.5097, 0.7846], ["O", 0.4703, 0.5776, 0.7752], ["Si", 0.9671, 0.2228, 0.717], ["Si", 0.8961, 0.3367, 0.7661], ["O", 0.6971, 0.0825, 0.806], ["O", 0.2589, 0.266, 0.6928], ["Si", 0.7616, 0.5147, 0.6695], ["Si", 0.6828, 0.0606, 0.886], ["Si", 0.2106, 0.0685, 0.7667], ["O", 0.9787, 0.0907, 0.8195], ["O", 0.1484, 0.6702, 0.9121], ["O", 0.8131, 0.0765, 0.8652], ["O", 0.624, 0.0597, 0.7031], ["N", 0.5769, 0.9, 0.7564], ["O", 0.1184, 0.3069, 0.7352], ["N", 0.1675, 0.0909, 0.9261], ["Si", 0.4052, 0.0622, 0.8761], ["O", 0.0779, 0.7296, 0.7239], ["O", 0.2564, 0.9735, 0.7458], ["O", 0.7106, 0.1848, 0.9103], ["O", 0.1762, 0.8198, 0.6438], ["O", 0.8484, 0.1876, 0.6437], ["O", 0.1343, 0.3329, 0.6442], ["O", 0.0472, 0.6791, 0.8577], ["O", 0.6446, 0.5109, 0.8024], ["O", 0.3756, 0.3364, 0.8125], ["O", 0.7957, 0.6543, 0.8626], ["N", 0.991, 0.4791, 0.7439], ["Si", 0.7388, 0.217, 0.9462], ["O", 0.8754, 0.5326, 0.6941], ["O", 0.9718, 0.9815, 0.6476], ["Si", 0.6693, 0.0434, 0.7363], ["O", 0.4038, 0.8182, 0.9293], ["Si", 0.9348, 0.9482, 0.8], ["O", 0.5282, 0.1913, 0.8122], ["Si", 0.0602, 0.1224, 0.9517], ["Si", 0.569, 0.8957, 0.9399], ["O", 0.251, 0.6108, 0.8043], ["Si", 0.5044, 0.3378, 0.6637], ["O", 0.2957, 0.2296, 0.7513], ["Si", 0.1996, 0.7261, 0.8776], ["O", 0.8343, 0.5382, 0.9121], ["O", 0.8977, 0.3678, 0.9321], ["La", 0.639, 0.6587, 0.7313], ["N", 0.5806, 0.0397, 0.9607], ["La", 0.2397, 0.5801, 0.7557], ["O", 0.1991, 0.823, 0.963], ["O", 0.0846, 0.2884, 0.8607], ["O", 0.8429, 0.1721, 0.9661], ["La", 0.0223, 0.4471, 0.8351], ["N", 0.8341, 0.1828, 0.7428], ["O", 0.0237, 0.0196, 0.8717], ["Si", 0.9736, 0.1199, 0.8544], ["La", 0.3279, 0.3954, 0.8727], ["Si", 0.6341, 0.9199, 0.793], ["N", 0.4504, 0.1824, 0.6915], ["Si", 0.1948, 0.8879, 0.7145], ["O", 0.6132, 0.4766, 0.6886], ["Si", 0.3498, 0.1695, 0.9301], ["O", 0.3672, 0.1732, 0.9656], ["O", 0.7831, 0.3092, 0.842], ["N", 0.5582, 0.0626, 0.8621], ["O", 0.9017, 0.5833, 0.8111], ["O", 0.3649, 0.5236, 0.9145], ["Si", 0.3175, 0.8242, 0.6592], ["Si", 0.3821, 0.19, 0.8221], ["Si", 0.9266, 0.5776, 0.7289], ["O", 0.2722, 0.8974, 0.8744], ["O", 0.9617, 0.8391, 0.8205], ["Si", 0.6461, 0.1657, 0.8302], ["O", 0.944, 0.0802, 0.7], ["Si", 0.4862, 0.0475, 0.685], ["O", 0.42, 0.0905, 0.9121], ["O", 0.5065, 0.827, 0.8166], ["O", 0.6368, 0.6129, 0.9108], ["Si", 0.9905, 0.3334, 0.6566], ["O", 0.0106, 0.3462, 0.79], ["N", 0.3624, 0.1766, 0.8589], ["O", 0.0033, 0.5363, 0.966], ["O", 0.4411, 0.3373, 0.9181], ["O", 0.8315, 0.6313, 0.9633], ["N", 0.6649, 0.3594, 0.6474], ["O", 0.831, 0.6508, 0.6459], ["O", 0.924, 0.8135, 0.91], ["Si", 0.9247, 0.6947, 0.8387], ["O", 0.7595, 0.3496, 0.7794], ["Si", 0.4892, 0.5046, 0.9292], ["O", 0.981, 0.3356, 0.6914], ["Si", 0.2761, 0.3277, 0.726], ["O", 0.7628, 0.8748, 0.7918], ["N", 0.2823, 0.6458, 0.8614], ["Si", 0.2759, 0.1328, 0.68], ["O", 0.4616, 0.5808, 0.8333], ["O", 0.6369, 0.8209, 0.9619], ["N", 0.1308, 0.9757, 0.6923], ["O", 0.2813, 0.6259, 0.9657], ["O", 0.0333, 0.9944, 0.7695], ["Si", 0.7967, 0.6557, 0.8992], ["Si", 0.2429, 0.7215, 0.9426], ["O", 0.4822, 0.4697, 0.6448], ["Si", 0.0109, 0.986, 0.9066], ["N", 0.3319, 0.8791, 0.6953], ["Si", 0.8505, 0.4954, 0.9463], ["N", 0.7017, 0.3421, 0.9627], ["O", 0.6457, 0.9246, 0.9076], ["O", 0.9934, 0.4772, 0.6429], ["O", 0.1469, 0.2913, 0.9637], ["N", 0.3392, 0.1922, 0.6453], ["O", 0.3812, 0.4983, 0.7238], ["N", 0.8047, 0.5933, 0.7512], ["N", 0.4786, 0.9804, 0.6488], ["O", 0.5048, 0.5064, 0.9643], ["Si", 0.4907, 0.5044, 0.804], ["O", 0.8228, 0.8036, 0.6961], ["Si", 0.9584, 0.9485, 0.6844], ["Si", 0.3755, 0.6776, 0.8299], ["O", 0.3246, 0.684, 0.6459], ["O", 0.2599, 0.0678, 0.8003], ["O", 0.9302, 0.0572, 0.9263]]}, "definitions": "The barrier for holes is the channel's valence edge less the insulator's, and that for electrons is the insulator's conduction edge less the channel's. By our own rule, the glass's valence edge passes over one filled level for every 20 anions, which in oxides usually puts it 0.2 to 0.7 eV under the highest, and with nitrogen can put it further. Its conduction edge passes over up to as many empty levels that are spread over fewer than ten atoms.", "run_times": ["r²SCAN and HSE06 on the channel's crystal (8 atoms): 8 s on 16 vCPUs (Intel Xeon).", "melt, quench and vibrations of the glass with PET-MAD, 6 runs (111 atoms): 949 to 2,438 s each on 4 vCPUs (AMD EPYC, Intel Xeon).", "r²SCAN relaxation of the glass in the DFT code, 6 runs (111 atoms): 104 to 341 s each on 16 vCPUs (AMD EPYC, Intel Xeon).", "levels of the glass in the DFT code, once with HSE06 and twice with dielectric-dependent PBE0, 6 runs (111 atoms): 205 to 1,278 s each on 16 vCPUs (AMD EPYC, Intel Xeon).", "melt and quench of the insulator on the channel with PET-MAD, 10 runs (287 atoms): 772 to 1,752 s each on 16 vCPUs (AMD EPYC, Intel Xeon).", "r²SCAN relaxation of the stack in the DFT code, 10 runs (383 atoms): 191 to 485 s each on 16 vCPUs (AMD EPYC, Intel Xeon)."]}